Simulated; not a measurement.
{"formula": "VCo6Zn5", "space_group": "Cmmm", "property": "electric field gradients and quadrupole couplings", "method": {"name": "r²SCAN", "program": "dft", "known_error": "In our tests on 74 crystals, none a known magnet or with a U, 83 quadrupole couplings lay typically 10% from the measured ones, but small ones can be far off, and in four salts with nearly degenerate d orbitals Fe's Mössbauer splittings were mostly 1.6 to 3 times too large."}, "notes": ["The gradients are for atoms at rest. Vzz is the tensor's principal value of largest size. A coupling is the size of eQVzz/h, for the isotope's tabulated quadrupole moment Q (Stone, IAEA, INDC(NDS)-0833, 2021). A site's number counts its element's sites in the structure's order.", "The gradients are those of the magnetic state, whose order, uneven filling of the orbitals or slight distortion can give a site a gradient or an asymmetry that the structure's symmetry forbids. Where it makes a site's atoms differ, the largest is given. An NQR line leaves out the hyperfine field of that order, which would split it.", "The remaining notes are on the crystal's structure and ground state.", "r²SCAN puts the magnetic metals Cr, Fe and Co too low in energy beside many of their compounds, so one that has been made can seem unstable, most of all where that element is among its competing phases.", "r²SCAN can give a metal moments that are too large, or that the real one lacks, and can choose the wrong order."], "caution": "Some of these results are doubtful; see the notes after them.", "values": {"sites": {"V": {"Vzz_1e21_V_per_m2": -0.39, "asymmetry": 0.52, "Vzz_axis": "along a", "isotope": "51V", "quadrupole_coupling_size_MHz": 0.496, "highest_NQR_line_MHz": 0.103}, "Co1": {"Vzz_1e21_V_per_m2": -2.05, "asymmetry": 0.32, "isotope": "59Co", "quadrupole_coupling_size_MHz": 20.8, "highest_NQR_line_MHz": 4.41}, "Co2": {"Vzz_1e21_V_per_m2": 1.54, "asymmetry": 0.12, "isotope": "59Co", "quadrupole_coupling_size_MHz": 15.7, "highest_NQR_line_MHz": 3.35}, "Zn1": {"Vzz_1e21_V_per_m2": -1.62, "asymmetry": 0.92, "isotope": "67Zn", "quadrupole_coupling_size_MHz": 4.78, "highest_NQR_line_MHz": 1.28}, "Zn2": {"Vzz_1e21_V_per_m2": 1.06, "asymmetry": 0.0, "isotope": "67Zn", "quadrupole_coupling_size_MHz": 3.14, "highest_NQR_line_MHz": 0.941}, "Zn3": {"Vzz_1e21_V_per_m2": 0.45, "asymmetry": 0.78, "isotope": "67Zn", "quadrupole_coupling_size_MHz": 1.34, "highest_NQR_line_MHz": 0.366}}}, "structure": {"cell": {"a": 4.061, "b": 12.199, "c": 5.688}, "sites": [["V", "2a", 0, 0, 0], ["Co", "4l", 0, 0.5, 0.2418], ["Co", "8n", 0, 0.1639, 0.248], ["Zn", "2d", 0, 0, 0.5], ["Zn", "4i", 0, 0.333, 0], ["Zn", "4j", 0, 0.3349, 0.5]], "relaxed_in": "r²SCAN", "starting_structure": "a calculated one from the Alexandria database"}, "ground_state": {"method": "r²SCAN", "program": "dft", "energy_above_hull_meV_per_atom": 100, "magnetic_order": "antiferromagnetic"}, "notes_on_the_results": {"notes": ["By Löwdin's projections, V's d orbitals hold 4.06 electrons, and dxy + dx²−y² − (dxz + dyz)/2 − dz² is −0.05, with z along the axis of Vzz. These counts move charge from anions to cations, so they compare only between sites with like neighbours, and to about 0.03 electron. A positive imbalance makes Vzz more positive, but uneven p orbitals, which aren't counted, often outweigh it.", "At Co1, Co2, Zn1, Zn2 and Zn3, a coarser mesh of k-points may change the gradient by up to a quarter, or by 0.04 × 10²¹ V/m² where it is small.", "Where the asymmetry is near 1, Vzz's sign and axis say little."]}, "run_times": {"this_property": ["r²SCAN single point with electric field gradients, 2 runs (24 atoms, spin-polarised): 70 s (324 k-points) and 1.8 min (672 k-points) on 16 vCPUs (AMD EPYC).", "r²SCAN single point (24 atoms, 324 k-points, spin-polarised): 71 s on 16 vCPUs (AMD EPYC).", "Together these used 67 vCPU-minutes."]}}